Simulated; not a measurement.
{"formula": "Mg7Rh3", "space_group": "C2/m", "property": "Bader charges", "method": {"name": "r²SCAN, with Bader's analysis of the density", "program": "our DFT code", "known_error": "In our tests on over 100 crystals, our DFT code's and VASP's mean charges of an element differed by 0.01 e in the median, and by about 0.3 e at most, in perchlorates, where our DFT code's match a calculation with all the electrons."}, "notes": ["Sites are numbered by element in the order of the structure's list, and are given only where an element's atoms differ by 0.05 e or more.", "A Bader charge is not an oxidation state: in a salt it's usually smaller, and in an alloy it also counts how the atoms share the space.", "Our own script averages the atoms' charges, and gives any maximum of the density on a bond between two like atoms of a non-metal or metalloid to those atoms.", "Electrons between the atoms, as in an electride, count as an atom's unless the density has a maximum there."], "values": {"mean_charges_e": {"Mg": 1.47, "Rh": -3.42}, "charges_of_unlike_sites_e": {"Mg1": 1.47, "Mg2": 1.51, "Mg3": 1.42, "Mg4": 1.47, "Rh1": -3.33, "Rh2": -3.46}, "mean_basin_volumes_Å3": {"Mg": 6.7, "Rh": 41.3}}, "structure": {"cell": {"a": 13.939, "b": 4.416, "c": 5.601, "beta": 98.05}, "sites": [["Mg", "2a", 0, 0, 0], ["Mg", "4i", 0.2049, 0, 0.6517], ["Mg", "4i", 0.3692, 0, 0.1102], ["Mg", "4i", 0.4142, 0, 0.6368], ["Rh", "2c", 0, 0, 0.5], ["Rh", "4i", 0.1837, 0, 0.1619]], "relaxed_in": "r²SCAN", "starting_structure": "a calculated one from the Alexandria database"}, "ground_state": {"method": "r²SCAN", "program": "our DFT code", "energy_above_hull_meV_per_atom": 52, "magnetic_order": "none"}, "run_times": {"this_property": ["Our DFT code, r²SCAN single point with Bader charges (10 atoms, 576 k-points): 14 s on 16 vCPUs (AMD EPYC)."]}}